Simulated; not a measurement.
{"formula": "Sr2InTiS5", "space_group": "Cmc2_1", "property": "piezoelectric response", "method": {"name": "r²SCAN, from the Berry phases and stresses of strained cells, the Born charges and the vibrations at Γ, at 0 K, with those charges from Berry phases, and with the electronic permittivity in HSE06, in its magnetic order", "program": "dft", "known_error": "In our tests of r²SCAN on three crystals like wurtzite, d₃₃ was 2 to 20% from the measured one, and a soft crystal's coefficients, or those whose electrons' and atoms' parts largely cancel, can be much further off; none of those tests was on a magnet."}, "notes": ["Perturbation theory here doesn't take r²SCAN with spin, so the electronic permittivity, on which k² and g rest in part, is HSE06's. In our tests HSE06's electronic permittivity was 5% below the measured one in MnO, and 7 to 25% below PBEsol+U's in four oxides.", "The coefficients are the independent ones of one domain, in Voigt's notation, with x along a and y in the plane of a and b. e is for a held strain, and d for a free crystal. Both change sign in the inverted crystal.", "The remaining notes are on the crystal's structure and ground state.", "r²SCAN can choose the wrong magnetic order, or give one to a crystal that really has none."], "caution": "The crystal's structure or ground state is in some doubt; see the notes after the results.", "values": {"largest_longitudinal_e_C_per_m2": 0.69, "largest_longitudinal_d_pC_per_N": 9.5, "largest_shear_d_pC_per_N": 7.6, "size_of_hydrostatic_d_pC_per_N": 8.5, "largest_longitudinal_g_mV_m_per_N": 72.2, "largest_thickness_coupling_k2_percent": 4.8, "largest_shear_thickness_coupling_k2_percent": 1.5, "largest_clamped_film_e31f_C_per_m2": 0.1, "largest_harvesting_figure_GPa": 0.07, "e_C_per_m2": {"e15": 0.2, "e24": 0.17, "e31": 0.19, "e32": 0.32, "e33": 0.69}, "d_pC_per_N": {"d15": 6.8, "d24": 5.8, "d31": -1.0, "d32": 0.1, "d33": 9.5}, "elastic_constants_GPa": {"C11": 111, "C12": 27.0, "C13": 31.5, "C22": 72.6, "C23": 35.4, "C33": 75.7, "C44": 29.4, "C55": 29.5, "C66": 30.6}}, "structure": {"cell": {"a": 3.955, "b": 17.092, "c": 12.392}, "sites": [["Sr", "4a", 0, 0.1154, 0], ["Sr", "4a", 0, 0.1392, 0.3812], ["In", "4a", 0, 0.4486, 0.2376], ["Ti", "4a", 0, 0.2192, 0.663], ["S", "4a", 0, 0.0578, 0.6225], ["S", "4a", 0, 0.2858, 0.0358], ["S", "4a", 0, 0.3076, 0.3033], ["S", "4a", 0, 0.3562, 0.683], ["S", "4a", 0, 0.4938, 0.9131]], "relaxed_in": "r²SCAN", "starting_structure": "a calculated one from the Alexandria database"}, "ground_state": {"method": "r²SCAN", "program": "dft", "energy_above_hull_meV_per_atom": 58, "magnetic_order": "antiferromagnetic"}, "notes_on_the_results": {"notes": ["The longitudinal e is largest in size along c, at +0.69 C/m². Of that, −0.10 comes from the electrons with the atoms held, and +0.79 from the atoms' shifts.", "A plate's most nearly longitudinal thickness vibration has a coupling k² of up to 4.8%, with the plate's normal along c. Along it, the static permittivity with the cell held is 14.1, and the stiffness against stretching is 76 GPa. A shear thickness vibration's k² is up to 1.5%, with the normal along (x, y, z) = (0.75, 0.00, 0.66). Its motion is along (x, y, z) = (−0.56, 0.00, 0.83), with an e of 0.23 C/m² in size and a stiffness at zero field of 29.7 GPa. The static permittivity along that normal is 14.2.", "In a film that its substrate holds in the plane, the transverse coefficient e₃₁,f, which is the charge on its faces for a stretch in the plane, is up to 0.10 C/m² in size, with the film's normal along c. With that normal, e₃₁,f is −0.10 C/m² for a stretch along (x, y, z) = (1.00, 0.00, 0.00), against −0.01 for one across that. Of the −0.10, +0.20 comes from the electrons with the atoms held, and −0.30 from the atoms' shifts. The harvesting figure e₃₁,f²/ε is up to 0.07 GPa, with the normal along c, where the film's relative permittivity is 14.8.", "In size, the largest longitudinal d is 9.5 pC/N, along c. The largest voltage coefficient g of a plate with electrodes on its faces, which is d over the free crystal's permittivity, both along its normal, is 72.2 mV m/N, along c. The largest shear coefficient of any cut is 7.6 pC/N in size, with the field along (x, y, z) = (0.80, 0.00, 0.60), and the shear in a plane that contains the field. The hydrostatic coefficient, which is the polarisation that an equal pressure on all sides gives, is 8.5 pC/N in size. For a field along the polar axis, in whichever sense gives the larger result, the least of the three principal strain coefficients is −1.0 pC/N.", "For comparison, the crystal was relaxed again and calculated wholly in PBEsol, with a U of 4 eV on Ti. Its volume there is 3.3% smaller. Its gap on the k-mesh is then 1.76 eV. That gives a largest longitudinal e of 0.67 C/m² and d of 7.7 pC/N. That relaxation, and any run in PBEsol with phonons or Berry phases, count in this record's times, but not in its values.", "The remaining notes are on the crystal's structure and ground state.", "Without a U, the gap in r²SCAN of a compound with moments on an open d shell can be several times too narrow."]}, "run_times": {"this_property": ["r²SCAN finite-difference Γ-point phonons with their ground state (18 atoms, 120 k-points, spin-polarised): 50 min on 16 vCPUs (Intel Xeon).", "r²SCAN single point with Berry-phase polarisation, 44 runs (18 atoms, spin-polarised): from 38 s (300 k-points) to 8.1 min (576 k-points) on 16 vCPUs, summing to 1.8 h.", "HSE06 single point (18 atoms, 20 k-points, spin-polarised): 46 s on 16 vCPUs (AMD EPYC).", "HSE06 DFPT permittivity and Born charges with their ground state (18 atoms, 20 k-points, further k-points of its own for the field's response, spin-polarised): 16 min on 32 vCPUs (Intel Xeon).", "PBEsol+U single point, 4 runs (18 atoms, spin-polarised): from 14 s (20 k-points, light settings) to 39 s (24 k-points) on 4 vCPUs (Intel Xeon), summing to 1.8 min.", "PBEsol+U single point (18 atoms, 120 k-points, spin-polarised): 96 s on 16 vCPUs (Intel Xeon).", "PBEsol+U search for the lowest filling of the orbitals, 2 runs (18 atoms, 10 k-points, spin-polarised, light settings): 49 s to 3.0 min each on 4 vCPUs (Intel Xeon).", "PBEsol+U relaxation (18 atoms, 24 k-points, spin-polarised, 8 steps): 2.5 min on 16 vCPUs (Intel Xeon).", "PBEsol+U single point with band energies, 2 runs (18 atoms, 120 k-points, spin-polarised): 33 s (bands at 6 k-points) and 2.9 min (bands at 62 k-points) on 16 vCPUs (Intel Xeon).", "PBEsol+U DFPT Γ-point phonons, permittivity and Born charges with their ground state (18 atoms, 81 k-points, spin-polarised): 3.7 h on 16 vCPUs (Intel Xeon).", "PBEsol+U single point with Berry-phase polarisation, 7 runs (18 atoms, 243 k-points, spin-polarised): 30 s to 2.5 min each on 16 vCPUs, summing to 10 min.", "Together these used 114 vCPU-hours."]}}